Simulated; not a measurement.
{"material": "amorphous TiO₂", "defect": "Rh in place of Ti", "method": "These results are calculated by density functional theory, in the hybrid HSE06 unless a key names another functional. The film is modelled by 6 periodic cells, with no surface, which were chosen from 8 for a low energy and a wide gap. First the learned potential PET-MAD-S 1.6 quenched them from the melt at about 50 K/ps, with springs to keep hot anions from pairing. r²SCAN then aged each by keeping whichever of over 100 local disturbances lowered it, and r²SCAN+rVV10 relaxed it to zero stress. Plain r²SCAN then relaxed its atoms once more. Each site is a random Ti atom of a cell. The film only relaxes about the defect, and isn't melted or annealed with it, so an impurity that was there during growth may be bonded otherwise. Our plane-wave PAW DFT code relaxed each charge at fixed volume and spin, first in r²SCAN (500 eV) from distorted starts and from the neighbouring charges' structures, and then in HSE06 (450 eV) from the best of those, at Γ. Spin–orbit coupling and zero-point motion are left out. Charged cells have Kumagai and Oba's correction, and vertical levels that of Gake et al., both in our own code, with the film's dielectric constants from perturbation theory in r²SCAN, at Γ in one to three of its cells.", "known_error": "In our tests, mostly on vacancies, H and main-group guests in oxides and nitrides, a site's thermodynamic level in HSE06 moved by 0.05 eV in VASP at the same structures (root mean square), by 0.2 in a cell four times as large, and by 0.2 with 60% more starts, which moved a mean of six sites by 0.1. Most hardly moved, and a few by 1 eV or more. Those starts moved HSE06's vertical levels by 0.4 eV, and formation energies in both HSE06 and r²SCAN by 0.2, apart from two sites in Si₃N₄. Where we compared them, HSE06's gaps of such cells lay from about 1.5 eV under measured ones (SiO₂ and AlN) to about 1 over (Nb₂O₅), so whether a level near an edge is in a real film's gap isn't settled.", "check_against_measurements": "In HSE06, eleven vertical levels in amorphous oxides were 0.9 eV from measured absorption, photoemission and detrapping energies (root mean square), which misses our bar of 0.6, though an absorption also has the attraction that these leave out. The error in a change was 1.2 eV, against 2.1 for predicting none. HSE06's thermodynamic levels in two silicate glasses failed against redox potentials in melts: under 80% of pairs were in order, and changes were worse than predicting none. A melt compensates each charge and these cells don't, and the errors follow the defect's charge, by about 1 eV for each unit.", "definitions": "A level is the Fermi level at which two relaxed charges are equal in energy, whatever barrier lies between them. A vertical level keeps the atoms of its first charge, and has no attraction between electron and hole. Each method's edges are its own highest filled and lowest empty levels of the same cell with nothing added. They can be tail states, and they and the film's own traps can lie on the miscoordinated atoms that a fast quench leaves. U is the level at which a charge gains an electron less that at which it loses one. It is given only at sites where every carrier is on or beside the defect, and the spin on the Rh changes in both steps with no bond between anions made or broken, so its mean needn't be the difference of the mean levels. A carrier counts as spread if under about half of it lies in a sphere of 15 atoms' volume. So small a cell can't hold a shallow, hydrogen-like state. A state with no unpaired electron is spin-restricted. Each method has its own state of each charge, which is the lowest that it found, except that one with a spread carrier has to be 0.7 eV lower to count, and one with a carrier trapped elsewhere 0.5 eV. Charges that weren't tried can be lower, as the film itself can trap further carriers. A bond is any contact within 0.45 Å of the covalent radii's sum that no third atom bridges at over 80°. Formation energies have the Fermi level at the method's own valence edge, and exchange atoms with fcc Rh and ω-Ti. They leave out what the glass itself gained, where undoing the defect shows a gain. If the Rh held all the change, its formal valence would be the charge plus 4. An atom's spin or share is that in its Voronoi cell.", "charges_tried": ["+1", "0", "−1", "−2", "−3"], "site": "3 of 6", "place_angstrom": [2.98, 2.71, 10.76], "bonds_of_the_Ti_that_was_there_in_r2scan": "O at 1.81, O at 1.87, O at 1.87, O at 1.95, O at 1.96 Å", "the_host_cells_atoms_by_number_of_bonds_in_r2scan": {"O": {"2": 15, "3": 51, "4": 6}, "Ti": {"5": 11, "6": 23, "7": 2}}, "structure_before_relaxing_made_from_the_r2scan_host": {"lattice_angstrom": [[10.487, 0.106, 0.014], [0.114, 10.981, 0.241], [0.017, 0.239, 10.713]], "positions_angstrom": {"O1": [6.76, 10.45, 10.22], "O2": [5.53, 4.83, 2.28], "O3": [4.77, 5.55, 10.15], "O4": [4.25, 8.07, 8.54], "O5": [6.57, 1.28, 1.33], "O6": [2.35, 3.66, 6.35], "O7": [2.44, 10.53, 4.53], "O8": [7.01, 5.62, 9.1], "O9": [0.89, 9.74, 0.11], "O10": [2.96, 9.18, 2.09], "O11": [5.14, 6.14, 7.32], "O12": [2.54, 11.28, 7.85], "O13": [1.26, 11.02, 2.43], "O14": [10.51, 5.24, 1.99], "O15": [5.25, 8.4, 5.93], "O16": [8.03, 5.24, 6.68], "O17": [10.33, 3.77, 10.89], "O18": [1.51, 1.32, -0.18], "O19": [10.34, 4.93, 7.31], "O20": [3.52, 6.74, 1.22], "O21": [10.3, 7.32, 6.8], "O22": [0.78, 2.41, 7.95], "O23": [7.03, 9.34, 4.1], "O24": [3.74, 6.77, 4.85], "O25": [6.07, 3.58, 7.82], "O26": [4.7, 3.18, 0.64], "O27": [0.74, 2.7, 3.22], "O28": [9.84, 6.08, 9.46], "O29": [2.83, 9.12, 6.83], "O30": [0.33, 7.08, 0.6], "O31": [8.21, 10.33, 1.95], "O32": [8.21, 3.77, 2.57], "O33": [4.35, 1.87, 6.59], "O34": [9.52, 1.55, 1.7], "O35": [2.28, 6.34, 6.64], "O36": [9.49, 0.78, 10.05], "O37": [1.32, 7.17, 3.48], "O38": [3.7, 0.89, 0.93], "O39": [1.83, 5.41, 9.43], "O40": [3.73, 10.24, 10.18], "O41": [3.15, 4.97, 3.31], "O42": [10.23, 10.97, 6.58], "O43": [1.46, 1.49, 5.5], "O44": [0.58, 9.13, 5.17], "O45": [6.75, 1.93, 5.93], "O46": [3.51, 2.12, 3.72], "O47": [2.32, 4.02, 0.86], "O48": [6.95, 8.31, 8.52], "O49": [8.75, 9.08, 10.48], "O50": [0.47, 4.95, 4.96], "O51": [6.54, 6.06, 4.81], "O52": [5.69, 9.83, 1.75], "O53": [7.14, 3.56, 0.11], "O54": [5.52, 7.39, 3.0], "O55": [8.14, 7.61, 2.1], "O56": [1.34, 7.93, 8.83], "O57": [5.59, 1.83, 9.49], "O58": [9.43, 2.62, 5.8], "O59": [5.1, 4.12, 5.14], "O60": [5.49, 11.17, 4.68], "O61": [5.88, 7.73, 0.26], "O62": [5.42, 10.62, 7.65], "O63": [3.34, 3.02, 9.01], "O64": [6.24, 2.22, 3.41], "O65": [7.73, 0.83, 7.91], "O66": [9.6, 9.26, 8.29], "O67": [8.37, 7.79, 5.57], "O68": [8.86, 3.25, 8.81], "O69": [8.22, 0.63, 4.18], "O70": [10.38, 9.05, 2.5], "O71": [9.11, 6.4, 3.88], "O72": [7.87, 10.01, 6.6], "Ti73": [10.1, 7.09, 2.41], "Ti74": [6.88, 0.27, 3.06], "Ti75": [0.61, 5.41, 10.81], "Ti76": [8.49, 1.1, 5.98], "Ti77": [5.48, 0.38, 0.22], "Ti78": [4.95, 5.67, 3.89], "Ti79": [7.42, 7.51, 3.91], "Ti80": [9.43, 6.11, 5.74], "Ti81": [3.8, 7.49, 6.71], "Ti82": [4.58, 8.16, 1.65], "Ti83": [1.9, 1.37, 3.67], "Ti84": [1.07, 6.27, 8.04], "Ti85": [3.83, 9.94, 8.34], "Ti86": [7.85, 9.9, 8.75], "Ti87": [0.51, 3.39, 6.18], "Ti88": [2.47, 10.56, 0.81], "Ti89": [1.44, 9.22, 3.44], "Ti90": [6.04, 1.59, 7.64], "Ti91": [1.59, 10.61, 6.23], "Ti92": [5.01, 2.14, 4.78], "Ti93": [0.11, 8.61, 9.93], "Ti94": [6.15, 4.94, 6.49], "Ti95": [5.8, 7.1, 9.22], "Ti96": [2.7, 2.28, 7.46], "Ti97": [3.92, 4.97, 1.14], "Ti98": [9.79, -0.08, 1.13], "Ti99": [6.17, 9.84, 5.77], "Ti100": [9.58, 9.05, 6.4], "Ti101": [9.91, 3.35, 2.09], "Ti102": [5.78, 3.96, 9.72], "Ti103": [6.61, 3.27, 1.87], "Ti104": [2.11, 5.84, 4.5], "Ti105": [8.69, 4.97, 8.52], "Ti106": [7.34, 8.94, 0.95], "Ti107": [10.29, 2.3, 9.58], "Rh108": [2.98, 2.71, 10.76]}}, "gap_in_hse06_ev": 4.27, "gap_in_r2scan_ev": 3.01, "levels": [{"charges": "+1/0", "above_valence_edge_in_hse06_ev": 1.6, "below_conduction_edge_in_hse06_ev": 2.67, "above_valence_edge_in_r2scan_ev": 0.99}, {"charges": "0/−1", "above_valence_edge_in_hse06_ev": 1.99, "below_conduction_edge_in_hse06_ev": 2.28, "above_valence_edge_in_r2scan_ev": 1.31}, {"charges": "−1/−2", "above_valence_edge_in_hse06_ev": 2.75, "below_conduction_edge_in_hse06_ev": 1.52, "above_valence_edge_in_r2scan_ev": 2.02}, {"charges": "−2/−3", "above_valence_edge_in_hse06_ev": 2.99, "below_conduction_edge_in_hse06_ev": 1.28, "above_valence_edge_in_r2scan_ev": 2.11}], "vertical_levels": [{"from_charge": "+1", "to_charge": "0", "above_valence_edge_in_hse06_ev": 2.97, "below_conduction_edge_in_hse06_ev": 1.3}, {"from_charge": "0", "to_charge": "+1", "above_valence_edge_in_hse06_ev": 0.35, "below_conduction_edge_in_hse06_ev": 3.91}, {"from_charge": "0", "to_charge": "−1", "above_valence_edge_in_hse06_ev": 2.98, "below_conduction_edge_in_hse06_ev": 1.29}, {"from_charge": "−1", "to_charge": "0", "above_valence_edge_in_hse06_ev": 1.04, "below_conduction_edge_in_hse06_ev": 3.23}, {"from_charge": "−1", "to_charge": "−2", "above_valence_edge_in_hse06_ev": 3.81, "below_conduction_edge_in_hse06_ev": 0.45}, {"from_charge": "−2", "to_charge": "−1", "above_valence_edge_in_hse06_ev": 1.65, "below_conduction_edge_in_hse06_ev": 2.62}, {"from_charge": "−3", "to_charge": "−2", "above_valence_edge_in_hse06_ev": 2.03, "below_conduction_edge_in_hse06_ev": 2.24}], "u_by_charge_in_hse06_ev": {"0": 0.38, "−1": 0.76, "−2": 0.24}, "states_in_hse06": [{"charge": "+1", "unpaired_electrons": 0, "carriers": "on or beside the defect", "lowest_of_the_charges_tried_at_fermi_levels": "below 1.60 eV", "formation_energy_in_r2scan_ev": 7.77, "correction_included_in_hse06_ev": 0.1, "bonds_of_the_added_Rh": "O at 1.77, O at 1.79, O at 1.82, O at 1.96, O at 1.98 Å", "other_minima": [{"uncorrected_energy_over_this_in_hse06_ev": 0.06, "unpaired_electrons": 0}, {"uncorrected_energy_over_this_in_hse06_ev": 0.5, "unpaired_electrons": 2}, {"uncorrected_energy_over_this_in_hse06_ev": 0.57, "unpaired_electrons": 0}, {"uncorrected_energy_over_this_in_hse06_ev": 1.05, "unpaired_electrons": 4}, {"uncorrected_energy_over_this_in_hse06_ev": 1.05, "unpaired_electrons": 4}, {"uncorrected_energy_over_this_in_hse06_ev": 1.37, "unpaired_electrons": 4}], "unpaired_electrons_tried_in_either_method": [0, 2, 4], "starts": {"HSE06": 10, "r²SCAN": 23}, "largest_force_ev_per_angstrom": 0.013, "relaxed_positions_of_atoms_that_moved_over_0.15_angstrom": {"O24": [3.5, 6.5, 4.92], "O30": [0.06, 7.12, 0.61], "O34": [9.51, 1.56, 1.91], "O35": [2.47, 6.23, 7.16], "O36": [9.47, 0.9, 10.2], "O39": [1.7, 5.45, 9.73], "O40": [3.58, 10.18, 10.12], "O41": [3.19, 4.96, 3.03], "O47": [2.44, 3.73, 0.96], "O54": [5.37, 7.39, 3.02], "Ti75": [0.34, 5.46, 10.83], "Ti88": [2.37, 10.48, 0.71], "Ti104": [2.02, 5.75, 4.12]}}, {"charge": "0", "unpaired_electrons": 1, "carriers": "on or beside the defect", "lowest_of_the_charges_tried_at_fermi_levels": "above 1.60 eV and below 1.99 eV", "formation_energy_in_r2scan_ev": 8.76, "bonds_of_the_added_Rh": "O at 1.84, O at 1.89, O at 1.94, O at 1.98, O at 1.99 Å", "atoms_with_most_spin": [{"atom": "Rh108", "spin": 0.6}, {"atom": "O63", "spin": 0.14, "from_the_added_atom_angstrom": 1.8, "bonds": "Rh at 1.84, Ti at 1.85 Å"}, {"atom": "O47", "spin": 0.12, "from_the_added_atom_angstrom": 1.9, "bonds": "Ti at 1.88, Rh at 1.94, Ti at 2.16 Å"}], "other_minima": [{"uncorrected_energy_over_this_in_hse06_ev": 0.1, "unpaired_electrons": 1}, {"uncorrected_energy_over_this_in_hse06_ev": 0.59, "unpaired_electrons": 3}], "unpaired_electrons_tried_in_either_method": [1, 3, 5], "starts": {"HSE06": 5, "r²SCAN": 16}, "largest_force_ev_per_angstrom": 0.025, "relaxed_positions_of_atoms_that_moved_over_0.15_angstrom": {"O38": [3.76, 0.78, 0.81], "O40": [3.55, 10.15, 10.08], "O41": [3.13, 4.94, 3.46], "O63": [3.33, 2.94, 9.14], "Ti77": [5.62, 0.45, 0.23], "Ti97": [4.0, 5.01, 1.0], "Rh108": [3.03, 2.66, 10.93]}}, {"charge": "−1", "unpaired_electrons": 0, "carriers": "on or beside the defect", "lowest_of_the_charges_tried_at_fermi_levels": "above 1.99 eV and below 2.75 eV", "formation_energy_in_r2scan_ev": 10.07, "correction_included_in_hse06_ev": -0.03, "bonds_of_the_added_Rh": "O at 1.91, O at 1.95, O at 1.98, O at 2.02, O at 2.06 Å", "other_minima": [{"uncorrected_energy_over_this_in_hse06_ev": 0.06, "unpaired_electrons": 0}, {"uncorrected_energy_over_this_in_hse06_ev": 0.19, "unpaired_electrons": 2}], "unpaired_electrons_tried_in_either_method": [0, 2, 4], "starts": {"HSE06": 5, "r²SCAN": 21}, "largest_force_ev_per_angstrom": 0.03, "relaxed_positions_of_atoms_that_moved_over_0.15_angstrom": {"O20": [3.62, 6.73, 1.33], "O27": [0.83, 2.7, 3.08], "O38": [3.82, 0.69, 0.7], "O39": [1.78, 5.3, 9.33], "O40": [3.45, 10.06, 10.03], "O41": [3.12, 4.92, 3.52], "O47": [2.31, 4.29, 0.82], "O57": [5.77, 1.91, 9.52], "O63": [3.33, 2.8, 9.18], "Ti77": [5.65, 0.47, 0.23], "Ti96": [2.68, 2.23, 7.64], "Ti97": [3.98, 5.0, 0.97], "Rh108": [3.02, 2.66, 11.06]}}, {"charge": "−2", "unpaired_electrons": 1, "carriers": "on or beside the defect", "lowest_of_the_charges_tried_at_fermi_levels": "above 2.75 eV and below 2.99 eV", "formation_energy_in_r2scan_ev": 12.09, "correction_included_in_hse06_ev": 0.03, "bonds_of_the_added_Rh": "O at 1.99, O at 2.00, O at 2.04, O at 2.12, O at 2.22 Å", "atoms_with_most_spin": [{"atom": "Rh108", "spin": 0.81}], "other_minima": [{"uncorrected_energy_over_this_in_hse06_ev": 0.07, "unpaired_electrons": 1}], "unpaired_electrons_tried_in_either_method": [1, 3], "starts": {"HSE06": 3, "r²SCAN": 18}, "largest_force_ev_per_angstrom": 0.027, "relaxed_positions_of_atoms_that_moved_over_0.15_angstrom": {"O20": [3.64, 6.71, 1.38], "O38": [3.84, 0.65, 0.92], "O39": [1.76, 5.28, 9.32], "O40": [3.54, 10.2, 10.04], "O41": [3.13, 4.91, 3.54], "O43": [1.36, 1.47, 5.38], "O47": [2.27, 4.34, 0.86], "O57": [5.74, 1.86, 9.51], "Rh108": [3.02, 2.63, 11.15]}}, {"charge": "−3", "unpaired_electrons": 0, "carriers": "on or beside the defect", "lowest_of_the_charges_tried_at_fermi_levels": "above 2.99 eV", "formation_energy_in_r2scan_ev": 14.2, "correction_included_in_hse06_ev": 0.07, "bonds_of_the_added_Rh": "O at 2.01, O at 2.01, O at 2.02, O at 2.04, Ti at 2.70 Å", "other_minima": [{"uncorrected_energy_over_this_in_hse06_ev": 0.4, "unpaired_electrons": 0}], "unpaired_electrons_tried_in_either_method": [0, 2, 4], "starts": {"HSE06": 2, "r²SCAN": 16}, "largest_force_ev_per_angstrom": 0.033, "relaxed_positions_of_atoms_that_moved_over_0.15_angstrom": {"O5": [6.4, 1.23, 1.32], "O7": [2.37, 10.5, 4.33], "O9": [0.89, 9.54, 0.04], "O10": [2.89, 9.03, 2.03], "O13": [0.95, 10.77, 2.26], "O14": [10.19, 5.09, 1.86], "O17": [10.61, 3.7, 10.77], "O18": [1.51, 1.02, -0.47], "O20": [3.88, 6.54, 1.91], "O21": [10.42, 7.3, 6.69], "O24": [3.67, 7.01, 4.8], "O27": [0.72, 2.44, 2.9], "O30": [0.44, 6.94, 0.65], "O32": [8.23, 3.34, 2.43], "O34": [9.61, 1.46, 0.92], "O36": [9.43, 0.45, 9.63], "O37": [1.18, 7.06, 3.49], "O38": [3.1, 0.83, 1.76], "O39": [1.81, 5.22, 9.29], "O40": [3.88, 10.39, 10.23], "O41": [3.13, 4.89, 3.73], "O43": [1.35, 1.45, 5.3], "O46": [3.47, 2.21, 3.94], "O47": [2.28, 4.61, 1.05], "O48": [7.05, 8.45, 8.71], "O49": [8.87, 9.18, 10.67], "O54": [5.61, 7.61, 3.12], "O57": [5.77, 1.86, 9.47], "O63": [3.52, 3.1, 9.01], "O66": [9.63, 9.12, 8.33], "O70": [10.26, 8.84, 2.42], "Ti73": [10.05, 6.91, 2.43], "Ti75": [0.8, 5.33, 10.87], "Ti77": [5.38, 0.38, 0.08], "Ti78": [4.83, 5.88, 3.72], "Ti83": [2.06, 1.27, 3.35], "Ti86": [8.16, 10.22, 8.87], "Ti89": [1.31, 9.12, 3.32], "Ti91": [1.56, 10.73, 6.09], "Ti93": [0.14, 8.37, 9.93], "Ti95": [5.91, 7.26, 9.17], "Ti96": [2.73, 2.32, 7.67], "Ti97": [4.03, 4.9, 1.03], "Ti98": [9.73, -0.4, 0.86], "Ti101": [9.92, 3.13, 1.83], "Ti104": [2.1, 5.88, 4.68], "Ti107": [10.23, 2.12, 9.63], "Rh108": [3.22, 2.22, 10.79]}}]}